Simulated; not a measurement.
{"formula": "Au4Sn2Bi3", "space_group": "C2/m", "property": "Bader charges", "method": {"name": "r²SCAN+rVV10, with Bader's analysis of the density", "program": "our DFT code", "known_error": "In our tests on over 100 crystals, our DFT code's and VASP's mean charges of an element differed by 0.01 e in the median, and by about 0.3 e at most, in perchlorates, where our DFT code's match a calculation with all the electrons."}, "notes": ["Sites are numbered by element in the order of the structure's list, and are given only where an element's atoms differ by 0.05 e or more.", "A Bader charge is not an oxidation state: in a salt it's usually smaller, and in an alloy it also counts how the atoms share the space.", "Our own script averages the atoms' charges, and gives any maximum of the density on a bond between two like atoms of a non-metal or metalloid to those atoms.", "Electrons between the atoms, as in an electride, count as an atom's unless the density has a maximum there.", "The values leave out spin–orbit coupling."], "structure": {"cell": {"a": 13.09, "b": 4.217, "c": 8.85, "beta": 114.68}, "sites": [["Au", "4i", 0.0225, 0, 0.6734], ["Au", "4i", 0.3256, 0, 0.873], ["Sn", "4i", 0.3283, 0, 0.1885], ["Bi", "2a", 0, 0, 0], ["Bi", "4i", 0.3605, 0, 0.5744]], "relaxed_in": "r²SCAN+rVV10", "starting_structure": "a calculated one from the Alexandria database"}, "values": {"mean_charges_e": {"Au": -0.69, "Sn": 0.69, "Bi": 0.46}, "charges_of_unlike_sites_e": {"Au1": -0.63, "Au2": -0.74, "Bi1": 0.68, "Bi2": 0.35}, "mean_basin_volumes_Å3": {"Au": 24.9, "Sn": 20.8, "Bi": 26.9}}, "ground_state": {"method": "r²SCAN+rVV10", "program": "our DFT code", "energy_above_hull_meV_per_atom": 46, "magnetic_order": "none"}, "run_times": {"this_property": ["Our DFT code, r²SCAN+rVV10 single point with Bader charges (9 atoms, 432 k-points): 15 s on 16 vCPUs (AMD EPYC)."]}}